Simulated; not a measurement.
{"formula": "Ba3Ta4MoO15", "space_group": "P4/mbm", "property": "band gap", "method": {"name": "HSE06, without phonons or spin–orbit coupling", "program": "dft", "known_error": "In our tests HSE06 left no gap in two magnets that are measured to have one of about 1 eV or more."}, "notes": ["The calculation keeps the crystal's symmetry, so it could miss a gap that needs orbitals or charges to order, or atoms to pair.", "Spin–orbit coupling, which is left out, can open a gap in a partly filled 4d or 5d shell.", "An atomic sphere holds only a third to three quarters of a 4d or 5d ion's spin.", "The remaining notes are on the crystal's structure and ground state.", "r²SCAN+U can choose the wrong magnetic order, or give one to a crystal that really has none."], "caution": "The crystal's structure or ground state is in some doubt; see the notes after the results.", "values": {"band_gap_eV": 0.0, "sizes_of_the_largest_moments_within_atomic_spheres_μB": {"Mo": 1.07}}, "structure": {"cell": {"a": 12.681, "c": 3.954}, "sites": [["Ba", "2a", 0, 0, 0], ["Ba", "4g", 0.1692, 0.6692, 0], ["Ta", "8j", 0.0736, 0.2153, 0.5], ["Mo", "2c", 0, 0.5, 0.5], ["O", "2d", 0, 0.5, 0], ["O", "4h", 0.283, 0.783, 0.5], ["O", "8i", 0.0811, 0.2052, 0], ["O", "8j", 0.0089, 0.6605, 0.5], ["O", "8j", 0.0663, 0.8598, 0.5]], "relaxed_in": "r²SCAN+U (U = 2.7 eV on Mo)", "starting_structure": "a calculated one from the Open Quantum Materials Database"}, "ground_state": {"method": "r²SCAN+U", "program": "dft", "energy_above_hull_meV_per_atom": 17, "band_gap_eV": 0.0, "band_gap_with_spin_orbit_eV": 0.0, "magnetic_order": "antiferromagnetic", "kind_of_order_is_decided_in_this_method": false}, "notes_on_the_results": {"notes": ["The remaining notes are on the crystal's structure and ground state.", "The magnetic order is undecided, since the lowest states are too close to rank with confidence.", "The ground state's Fermi level lies about 1.4 eV above a gap of about 1.0 eV, with 4 electrons between them for every 46 atoms.", "The crystal comes out as a metal with its U, which suits insulators: a U favours moments, and an order of charges or orbitals that would open a gap can be missed."]}, "run_times": {"this_property": ["HSE06 single point with band energies, 2 runs (46 atoms, 20 k-points, bands at 3 k-points, spin-polarised): 2.2 to 2.8 min each on 32 vCPUs.", "PBEsol+U single point, 6 runs (46 atoms, 4 k-points, spin-polarised): 14 to 25 s each on 4 vCPUs (AMD EPYC), summing to 2.1 min.", "PBEsol+U search for the lowest filling of the orbitals (46 atoms, 4 k-points, spin-polarised, light settings): 2.4 min on 4 vCPUs (AMD EPYC).", "Together these used 3.0 vCPU-hours."]}}